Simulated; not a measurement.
{"formula": "PrPmV2O8", "space_group": "I-4m2", "property": "band gap", "method": {"name": "HSE06, without phonons or spin–orbit coupling", "program": "our DFT code"}, "notes": ["Real 4f levels can lie within the gap, and absorb light below it.", "The remaining notes are on the crystal's structure and ground state.", "Pr and Pm are calculated as trivalent, with their 4f electrons held in the core, so those moments and levels are left out. Their PAW files are pslibrary's, regenerated with an added f projector that was set by agreement with VASP.", "Pr's filled 4f level can really lie above the anions' bands, and narrow the gap greatly. Pr₂O₃'s measured optical gap is 3.9 eV (quoted by Boust et al., arXiv:2110.00400), while in our test HSE06 gave 5.3 with Pr's 4f shell frozen."], "values": {"band_gap_eV": 4.52, "gap_type": "direct", "valence_top_at": "Γ", "conduction_bottom_at": "Γ", "least_direct_gap_eV": 4.52}, "structure": {"cell": {"a": 7.365, "c": 6.44}, "sites": [["Pr", "2a", 0, 0, 0], ["Pm", "2c", 0, 0.5, 0.25], ["V", "2b", 0, 0, 0.5], ["V", "2d", 0, 0.5, 0.75], ["O", "8i", 0.1806, 0, 0.667], ["O", "8i", 0.3222, 0, 0.0796]], "relaxed_in": "r²SCAN", "starting_structure": "a calculated one from the Alexandria database"}, "ground_state": {"method": "r²SCAN", "program": "our DFT code", "energy_above_hull_meV_per_atom": 2, "band_gap_eV": 3.38, "magnetic_order_without_4f_moments": "none"}, "notes_on_the_results": {"on_the_method": {"known_error": "In our tests on 35 oxides of early transition metals to which it gave over 4 eV, HSE06's gap was always wider than the measured one, mostly an edge of absorption, by 1.0 eV on average."}}, "run_times": {"this_property": ["Our DFT code, HSE06 single point with band energies (12 atoms, 3×3×3 k-mesh, bands at 5 k-points): 59 s on 16 vCPUs (Intel Xeon)."]}}